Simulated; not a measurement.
{"formula": "C16H12K2O6", "space_group": "P2_1/c", "property": "spin–orbit splittings at the band edges", "method": {"name": "r²SCAN with spin–orbit coupling", "program": "dft", "known_error": "In our tests on 11 semiconductors with no atom heavier than tellurium, r²SCAN's split-off energies were typically 5% under the measured ones (in Carrier and Wei, arXiv:cond-mat/0403409), while its gaps are usually too narrow, and its spin splittings have had only one test against measurement (Sakano et al., arXiv:1205.3005)."}, "notes": ["The bands, and so the gap, were made self-consistent with spin–orbit coupling, with no atom moved.", "The crystal has an inversion, which with time reversal keeps every level twofold, so no band's spins are split.", "Coordinates of k are in the reciprocal axes of the conventional cell.", "The remaining notes are on the crystal's structure and ground state.", "The gap in r²SCAN+rVV10 is typically 20 to 30% too narrow, by our tests."], "structure": {"cell": {"a": 18.119, "b": 3.916, "c": 11.206, "beta": 108.36}, "sites": [["K", "4e", 0.0613, 0.1816, 0.1496], ["H", "4e", 0.1917, 0.7118, 0.2439], ["H", "4e", 0.2321, 0.1177, 0.6132], ["H", "4e", 0.3221, 0.5962, 0.7471], ["H", "4e", 0.362, 0.1891, 0.1178], ["H", "4e", 0.4356, 0.6427, 0.5472], ["H", "4e", 0.492, 0.2308, 0.1055], ["C", "4e", 0.1225, 0.7137, 0.9236], ["C", "4e", 0.2022, 0.5956, 0.9281], ["C", "4e", 0.2288, 0.6548, 0.8255], ["C", "4e", 0.2515, 0.0712, 0.5326], ["C", "4e", 0.3015, 0.5457, 0.8263], ["C", "4e", 0.3249, 0.1822, 0.5353], ["C", "4e", 0.3492, 0.1301, 0.4304], ["C", "4e", 0.4678, 0.068, 0.0228], ["O", "4e", 0.0805, 0.6559, 0.3218], ["O", "4e", 0.1012, 0.674, 0.0197], ["O", "4e", 0.4186, 0.2395, 0.4211]], "relaxed_in": "r²SCAN+rVV10", "starting_structure": "a measured one from the Crystallography Open Database"}, "values": {"r²SCAN_gap_without_the_coupling_eV": 3.93, "r²SCAN_gap_with_the_coupling_eV": 3.93, "valence_top_at": "Γ", "conduction_bottom_at": "zone-boundary point k = (0.5, 0, 0)", "valence_spin_splitting_meV": 0, "valence_spin_splitting_coefficient_α_eV_Å": 0, "conduction_spin_splitting_meV": 0, "conduction_spin_splitting_coefficient_α_eV_Å": 0}, "ground_state": {"method": "r²SCAN+rVV10", "program": "dft", "energy_above_hull_meV_per_atom": 178, "magnetic_order": "none"}, "notes_on_the_results": {"notes": ["Without the coupling, neither edge is a threefold level that lies clear of the other bands, so no split-off energy is given."]}, "run_times": {"this_property": ["r²SCAN single point, 2 runs (72 atoms): 9 s (18 k-points) and 20 s (60 k-points) on 16 vCPUs (AMD EPYC).", "r²SCAN single point with band energies, 2 runs (72 atoms, 18 k-points): 15 s (bands at 11 k-points) and 22 s (bands at 37 k-points) on 16 vCPUs (AMD EPYC).", "r²SCAN+SOC single point with band energies (72 atoms, 18 k-points, with a search for the band edges over many further k-points): 39 s on 16 vCPUs (AMD EPYC).", "Together these used 28 vCPU-minutes."]}}